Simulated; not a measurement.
{"formula": "Ti4V9Al11", "space_group": "Cmmm", "property": "magnetic ground state among collinear orders", "method": {"name": "r²SCAN", "program": "dft", "known_error": "On metals of V to Ni other than oxides and halides in our tests, it told rightly whether a magnet has a net moment or is an antiferromagnet in 82 of 96, made strong magnets' net moments 14% too large on average, and gave moments to 13 of 22 that have no magnetic order. Its competing phases and elements may have used any of our builds. Put on one zero, their energies agreed within 0.13 meV per atom in nine of ten, but about one magnetic run in fifty ended in another state."}, "notes": ["The moments are spins alone, and a site's is that within a sphere whose radius is about 0.4 of its atom's shortest bond.", "A label such as V2 counts that element's sites, in the structure's order.", "Plain r²SCAN's moments in the antiferromagnetic metals that we tested were about right where the measured ones are large, but 1 to 2 μB too high where those are about 2 μB or less. Plain r²SCAN also gives moments, small or large, to many metals that have no magnetic order.", "r²SCAN's large moments on V made several metals' volumes over 5% too large in our tests."], "caution": "Some of these results are doubtful; see the notes after them.", "structure": {"cell": {"a": 16.348, "b": 16.269, "c": 2.722}, "sites": [["Ti", "8p", 0.0845, 0.1344, 0], ["V", "2a", 0, 0, 0], ["V", "8p", 0.0861, 0.3808, 0], ["V", "8p", 0.2521, 0.3759, 0], ["Al", "2c", 0.5, 0, 0.5], ["Al", "4h", 0.1527, 0, 0.5], ["Al", "4h", 0.3269, 0, 0.5], ["Al", "4j", 0, 0.26, 0.5], ["Al", "8q", 0.1681, 0.2557, 0.5]], "relaxed_in": "r²SCAN", "starting_structure": "a calculated one from the Alexandria database"}, "values": {"magnetic_order": "antiferromagnetic", "kind_of_order_is_decided_in_this_method": true, "net_moment_μB_per_formula_unit": 0.0, "site_moments_μB": {"Ti": [0.43, -0.43], "V2": [1.64, -1.64], "V3": [1.53, -1.53]}, "list_of_orders": [{"order": "the ground state's order (spins opposed in all of the Ti–V3 pairs at 2.68 Å, all of the V2–V3 pairs at 2.72 Å, all of the Ti–Ti pairs at 2.72 Å, all of the V2–V2 pairs at 3.88 Å and none at 3.92 Å)", "energy_meV_per_magnetic_atom": -101}, {"order": "spins opposed in all of the V2–V3 pairs at 2.72 Å, all of the V2–V2 pairs at 3.88 Å and none at 3.92 Å (0.1 μB on Ti)", "energy_meV_per_magnetic_atom": -83}, {"order": "spins opposed in all of the Ti–V3 pairs at 2.68 Å, all of the V2–V3 pairs at 2.72 Å, all of the Ti–Ti pairs at 2.72 Å, none of the V2–V2 pairs at 3.88 Å and none at 3.92 Å", "energy_meV_per_magnetic_atom": -48}, {"order": "spins opposed in all of the Ti–V1 pairs at 2.59 Å, all of the Ti–V3 pairs at 2.68 Å, none of the Ti–Ti pairs at 2.72 Å and none of the V1–V1 pairs at 2.72 Å (0.6 μB on Ti and 0.3 μB on only 5/9 of the V)", "energy_meV_per_magnetic_atom": -5.6}, {"order": "parallel spins (0.2 μB on Ti and 0.3 μB on only 4/9 of the V)", "energy_meV_per_magnetic_atom": 0}]}, "ground_state": {"method": "r²SCAN", "program": "dft", "energy_above_hull_meV_per_atom": 93}, "notes_on_the_results": {"notes": ["By their coarse meshes of k-points, the list's energies can be several meV off.", "Spins are opposed in all of the V2–V3 pairs at 2.72 Å and in all of the V2–V2 pairs at 2.72 Å. Only some starts reach its moments, and DFT often gives such a metal moments that the real one lacks, so this one's may not be real.", "This is the lowest state found from 31 collinear starts. The list's distances and energies, per magnetic atom, are from rougher runs with fewer k-points, on one structure close to the final one. With the two compared states relaxed and with the full k-points, this state lies 57 meV per magnetic atom below parallel spins. The list leaves out further states, from −21 up. The atoms that count as magnetic here are 8/9 of the V."]}}